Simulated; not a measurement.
{"formula": "FeWN2", "space_group": "P6_3/mmc", "property": "surface energy and work function", "of": {"face": "(1 0 -1 0)", "termination": "N, with FeW at 0.83 Å beneath it as cut"}, "method": {"name": "r²SCAN on a slab", "program": "dft", "known_error": "In our r²SCAN tests on four faces of Fe and Ni, work functions were 0.25 to 1.0 eV too low, and Fe's mean surface energy matched measurement; other magnets' are untested."}, "notes": ["The slab was started in the crystal's magnetic order, and no other was tried at the face.", "The surface stress is rough: in our test on one face of a metal, it went from 0.8 to 1.9 N/m with the mesh and the thickness.", "The moments are sizes, for each element's outermost atoms, however deep those lie. Each is within a sphere whose radius is about 0.4 of its atom's shortest bond, so a change in that bond at the face changes the value by that alone.", "The cut breaks 12.7 Fe–Fe (2.87 Å), 12.7 Fe–N (2.20 Å), 12.7 W–N (2.11 Å) and 12.7 W–W (2.87 Å) bonds per nm², for the two new faces together.", "The slab is bare and stoichiometric. A learned potential (PET-OMat) chose its cut and starting positions, from which r²SCAN relaxed it. A reconstruction may have been missed, and no other thickness was tried.", "The values leave out spin–orbit coupling.", "The remaining notes are on the crystal's structure and ground state.", "r²SCAN can give a metal moments that are too large, or that the real one lacks, and can choose the wrong order."], "structure": {"cell": {"a": 2.87, "c": 11.011}, "sites": [["Fe", "2a", 0, 0, 0], ["W", "2b", 0, 0, 0.25], ["N", "4f", "1/3", "2/3", 0.1316]], "relaxed_in": "r²SCAN", "starting_structure": "a calculated one from the Materials Project", "slab": {"atoms": 40, "thickness_A": 12.4, "surface_cell": {"a": 2.87, "b": 11.01, "gamma": 90.0}}}, "values": {"surface_energy_J_per_m2": 2.6, "work_function_eV": 4.93, "tensile_surface_stress_averaged_over_directions_N_per_m": 4.7, "outer_atoms_move_out_from_slab_middle_A": {"N": -0.21}, "moment_within_spheres_of_topmost_atoms_μB": {"Fe": 3.3}, "their_moment_within_spheres_in_the_crystal_μB": {"Fe": 3.36}}, "ground_state": {"method": "r²SCAN", "program": "dft", "energy_above_hull_meV_per_atom": 0, "magnetic_order": "antiferromagnetic"}, "run_times": {"this_property": ["The learned potential PET-OMat, first guess at the structure, which DFT may not use (8 atoms): 7 s on 4 vCPUs (Intel Xeon).", "The learned potential PET-OMat, screening and relaxations of candidate slabs, 3 runs (at most 96 atoms): from 27 s (1 face) to 4.2 min (13 faces) on 16 vCPUs, summing to 5.7 min.", "r²SCAN relaxation in a fixed cell (48 atoms, 39 k-points, spin-polarised, cell with vacuum, 8 steps): 8 s on one H100 GPU.", "r²SCAN relaxation in a fixed cell, 2 runs (spin-polarised, cell with vacuum): 76 s (16 atoms, 104 k-points, 6 steps) and 2.0 min (40 atoms, 52 k-points, 8 steps) on 16 vCPUs (Intel Xeon).", "r²SCAN single point (48 atoms, 76 k-points, spin-polarised, cell with vacuum): 7 s on one H100 GPU.", "r²SCAN single point, 3 runs (spin-polarised): from 5.5 min (8 atoms, 2,565 k-points) to 8.0 min (16 atoms, 1,254 k-points) on 4 vCPUs (Intel Xeon), summing to 20 min.", "r²SCAN single point, 2 runs (spin-polarised, cell with vacuum): 51 s (16 atoms, 209 k-points) and 2.0 min (40 atoms, 95 k-points) on 16 vCPUs (Intel Xeon).", "Together these used 4.5 vCPU-hours and 15 s of an H100.", "These runs were for 3 cuts of its faces together."]}}